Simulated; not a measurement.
{"formula": "Rb2KEuCl6", "space_group": "R-3m", "property": "refractive index and optical absorption", "method": {"name": "r²SCAN+rVV10 by independent particles, moved to HSE06's gap, without excitons, local fields, phonons or spin–orbit coupling", "program": "dft", "known_error": "We have no test on magnets, and in our tests on 54 other crystals with direct gaps over 1.2 eV, it missed the refractive index measured below the gap by 3% on average."}, "notes": ["Spin–orbit coupling, which is left out, splits a partly filled f shell, and may change the gap and this spectrum markedly.", "The onsets share the error of HSE06's gap. We have no test on trivalent europium, whose empty 4f level may set the gap, and in our tests on three chalcogenides of divalent europium, whose gaps start from 4f levels, HSE06 was 1 to 1.5 eV narrower than the measured gap.", "Coordinates of k are in the reciprocal axes of the conventional cell.", "The remaining notes are on the crystal's structure and ground state.", "r²SCAN puts Eu's filled 4f levels too high, which narrows the gap of a compound of divalent Eu or closes it, and its volume can be 5% too small. It also binds trivalent Eu too weakly, by about 0.6 eV for each Eu atom beyond its usual error, in our test against measurement.", "Beside the open 4f shell of trivalent Ce, Eu or Yb, the gap in r²SCAN+rVV10 usually opens at the 4f levels, and was 4 to 8 times too narrow in our tests on five oxides.", "r²SCAN+rVV10 can choose the wrong magnetic order, or give one to a crystal that really has none."], "caution": "Some of these results are doubtful; see the notes after them.", "structure": {"cell": {"a": 7.603, "c": 21.288}, "sites": [["Rb", "6c", 0, 0, 0.2188], ["K", "3a", 0, 0, 0], ["Eu", "3b", 0, 0, 0.5], ["Cl", "18h", 0.1649, 0.8351, 0.097]], "relaxed_in": "r²SCAN+rVV10", "starting_structure": "a calculated one from the Materials Project"}, "values": {"refractive_index_at_long_wavelengths": 1.55, "electronic_permittivity": 2.4, "refractive_index_at_589_nm": 1.58, "refractive_index_at_589_nm_by_polarisation": {"across c": 1.58, "along c": 1.57}, "birefringence_at_long_wavelengths": 0.009, "birefringence_at_589_nm": 0.014, "abbe_number": null, "onset_of_direct_absorption_at_1_per_μm_eV": 2.77, "onset_above_band_gap_eV": 0.09, "onset_of_direct_absorption_at_10_per_μm_eV": 4.43, "direct_absorption_at_589_nm_per_μm": 0, "efficiency_of_an_ideal_solar_cell_0.5_μm_thick_by_direct_absorption_percent": 5.6}, "ground_state": {"method": "r²SCAN+rVV10", "program": "dft", "energy_above_hull_meV_per_atom": 74, "magnetic_order": "ferromagnetic", "kind_of_order_is_decided_in_this_method": false}, "notes_on_the_results": {"notes": ["Every transition is moved up by 2.19 eV, which makes the least direct gap 2.72 eV, as in HSE06. The band gap in HSE06 is 2.68 eV, and without phonons nothing is absorbed between the two.", "The transition across r²SCAN+rVV10's least direct gap, at the zone-boundary point k = (0, 0, 1.5), is forbidden or nearly so: its Kane energy 2|p|²/m is under 0.01 eV. No transition at that point up to 3.0 eV higher has a mean Kane energy of 1 eV.", "Some polarisation reaches 1 per μm at 2.74 eV, and each has done so by 2.82 eV. But they don't all reach it at once until 2.98 eV. By axis, it is first reached at 2.74 eV across c and 2.81 eV along c.", "Up to 10 eV, the mean ε₂, smoothed by 0.1 eV, has peaks of 0.32 at 3.4 eV, 0.65 at 4.5 eV and 2.1 at 9.4 eV.", "The mean index rises by 0.0302 from 656 to 486 nm, for an Abbe number of 19.1, which doesn't count, since the crystal absorbs at or near those wavelengths.", "Sunlight (AM1.5G) offers 4.2 mA/cm² above the band gap of 2.68 eV, of which a film 500 nm thick on a mirror, with no reflection at its front, absorbs 2.6. With only the radiative loss of a perfect absorber with that gap, a film's efficiency would be 5.6%. That is as uncertain as the absorption near the edge.", "The shift exceeds the gap that it corrects, so the strength of the absorption near the edge is uncertain. Where that absorption is strong, the index is uncertain too, even at long wavelengths. In a magnet one shift for all transitions is crude, and those within an ion's own shell, which colour many such crystals, are missing. r²SCAN+rVV10 misplaces the f levels of Eu, so the transitions from or to them are unreliable.", "The remaining notes are on the crystal's structure and ground state.", "The crystal's relaxation moved far from the starting structure.", "The crystal's relaxation began in space group Fm-3m with 10 atoms in the primitive cell, and didn't keep that symmetry.", "Its Eu has a moment of about 6 μB, which marks it as trivalent, or nearly so. The real trivalent ion has no moment in its ground state, since its orbital moment, which is left out here, cancels its spin. r²SCAN+rVV10 also puts its one empty majority-spin 4f level at or just above the Fermi level, which closes any real gap or makes it far too narrow.", "The magnetic order is undecided, since the lowest states are too close to rank with confidence. The spins lie 7.6 Å or more apart and hardly couple, so they would be paramagnetic at all but the lowest temperatures."]}, "run_times": {"this_property": ["HSE06 single point with band energies (10 atoms, 25 k-points, bands at 3 k-points, spin-polarised): 41 s on 16 vCPUs (Intel Xeon).", "r²SCAN+rVV10 single point with independent-particle optics (10 atoms, 5×5×5 k-mesh, 119 bands, k·p interpolation between the k-points, spin-polarised): 28 s on 16 vCPUs (Intel Xeon).", "r²SCAN+rVV10 single point with independent-particle optics (10 atoms, 5×5×5 k-mesh, 1 k-point for the optics, 30 empty bands, spin-polarised): 21 s on 16 vCPUs (AMD EPYC).", "Together these used 24 vCPU-minutes."]}}